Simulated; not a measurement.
{"formula": "Sr3Fe2TeO9", "space_group": "P-3c1", "property": "electronic permittivity and Born charges", "method": {"name": "HSE06 perturbation theory, with the ions held, on the structure from r²SCAN+U (U = 2.5 eV on Fe), in its magnetic order", "program": "dft", "known_error": "In our tests of HSE06 on 15 magnetic insulators, beside four in which it gave no value or didn't finish, the electronic permittivity was typically 6% from the measured one, and no crystal's mean error was much over 10%, except in two compounds of Eu, whose values were 20 and 51% too high."}, "notes": ["The indices and the reflectance, at normal incidence, hold well below the gap and above the vibrations, and the polarisability is by Clausius and Mossotti's relation. A single permittivity is a mean over directions, and the single index and the reflectance follow from the mean electronic permittivity. The principal indices are listed lowest first, and the birefringence is their spread.", "Tensors have x along a and y in the plane of a and b, and a Born tensor is that of the atom at its site's listed position, with a row for each direction of the field. An element's sites are numbered in the structure's order.", "The structure's stability wasn't tested in HSE06.", "The values leave out spin–orbit coupling.", "The remaining notes are on the crystal's structure and ground state.", "In our tests on oxides, the gap in r²SCAN with a U missed measured ones by 0.5 eV on average, and was about as often too wide as too narrow.", "r²SCAN+U can choose the wrong magnetic order, or give one to a crystal that really has none."], "caution": "Some of these results are doubtful; see the notes after them.", "structure": {"cell": {"a": 5.596, "c": 13.686}, "sites": [["Sr", "2a", 0, 0, 0.25], ["Sr", "4d", "1/3", "2/3", 0.0886], ["Fe", "4d", "1/3", "2/3", 0.3246], ["Te", "2b", 0, 0, 0], ["O", "6f", 0.4642, 0, 0.25], ["O", "12g", 0.1238, 0.3227, 0.9197]], "relaxed_in": "r²SCAN+U (U = 2.5 eV on Fe)", "starting_structure": "a calculated one from the Open Quantum Materials Database"}, "values": {"electronic_permittivity": 4.43, "refractive_index": 2.1, "principal_refractive_indices": [2.062, 2.125, 2.125], "birefringence": 0.063, "reflectance_below_the_gap": 0.127, "electronic_polarisability_Å3_per_formula_unit": 23.6, "electronic_permittivity_tensor": [[4.52, 0, 0], [0, 4.52, 0], [0, 0, 4.25]], "born_charges_e": [{"site": "Sr1", "mean": 2.52}, {"site": "Sr2", "mean": 2.54, "tensor": [[2.57, 0.04, 0], [-0.04, 2.57, 0], [0, 0, 2.48]]}, {"site": "Fe", "mean": 4.19, "tensor": [[4.4, 0.21, 0], [-0.21, 4.4, 0], [0, 0, 3.78]]}, {"site": "Te", "mean": 5.43, "tensor": [[5.35, 0.22, 0], [-0.22, 5.35, 0], [0, 0, 5.59]]}, {"site": "O1", "mean": -2.5, "tensor": [[-1.86, 0, 0], [0, -3.47, 0.95], [0, 0.65, -2.16]]}, {"site": "O2", "mean": -2.32, "tensor": [[-1.81, 0.03, -0.03], [0.07, -2.79, 0.76], [-0.04, 0.84, -2.36]]}]}, "ground_state": {"method": "r²SCAN+U", "program": "dft", "energy_above_hull_meV_per_atom": 0, "magnetic_order": "antiferromagnetic"}, "notes_on_the_results": {"notes": ["Those differ slightly, which adds to the error of any difference between the runs, and can by itself fail a check.", "The field's k-mesh was a little too coarse. So HSE06's response is corrected by half of the change that PBEsol+U shows from that mesh to a converged one, since HSE06's electronic permittivity changed by about that share in our tests. Uncorrected, the mean electronic permittivity is 4.34."]}, "run_times": {"this_property": ["HSE06 single point (30 atoms, 9 k-points, spin-polarised): 53 s on 16 vCPUs (Intel Xeon).", "HSE06 DFPT permittivity and Born charges with their ground state (30 atoms, 9 k-points, spin-polarised): 12 min on 32 vCPUs (Intel Xeon).", "PBEsol+U single point (30 atoms, 36 k-points, spin-polarised): 56 s on 4 vCPUs (Intel Xeon).", "PBEsol+U single point (30 atoms, 144 k-points, spin-polarised): 12 s on 16 vCPUs (AMD EPYC).", "PBEsol+U single point with band energies, 2 runs (30 atoms, 144 k-points, spin-polarised): 43 s (bands at 11 k-points) and 56 s (bands at 33 k-points) on 16 vCPUs (Intel Xeon).", "PBEsol+U DFPT permittivity and Born charges with their ground state (30 atoms, 9 k-points, spin-polarised): 90 s on 16 vCPUs (Intel Xeon).", "PBEsol+U DFPT permittivity and Born charges with their ground state (30 atoms, 50 k-points, further k-points of its own for the field's response, spin-polarised): 50 s on 16 vCPUs (AMD EPYC).", "Together these used 7.8 vCPU-hours."]}}